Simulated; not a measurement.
{"formula": "CaZnSnAs2", "space_group": "Cmc2_1", "property": "band gap", "method": {"name": "HSE06, without phonons or spin–orbit coupling, but for the values that name the coupling", "program": "dft", "known_error": "In our tests on 150 semiconductors to which it gave 1 to 4 eV, HSE06 missed the measured gap by 0.3 eV on average, and was up to about 1 eV too narrow in ionic ones."}, "notes": ["HSE06's band edges were sought on its k-mesh, at points where the ground state's bands lie at or near their edges, and where its own levels pointed to a narrower gap. So a place that symmetry doesn't fix is usually taken from those bands, and is only rough.", "The change that spin–orbit coupling makes to the gap is from HSE06 made self-consistent with it.", "Coordinates of k are in the reciprocal axes of the conventional cell."], "values": {"band_gap_eV": 1.22, "gap_type": "indirect", "valence_top_at": "near k = (0, 0, 0.28)", "conduction_bottom_at": "near k = (0, 1, 0.37)", "least_direct_gap_eV": 1.32, "least_direct_gap_at": "Γ", "band_gap_with_spin_orbit_eV": 1.2, "least_direct_gap_with_spin_orbit_eV": 1.31}, "structure": {"cell": {"a": 4.095, "b": 14.641, "c": 8.237}, "sites": [["Ca", "4a", 0, 0.1757, 0], ["Zn", "4a", 0, 0.3967, 0.1929], ["Sn", "4a", 0, 0.0841, 0.3632], ["As", "4a", 0, 0.1957, 0.6355], ["As", "4a", 0, 0.4746, 0.4678]], "relaxed_in": "r²SCAN", "starting_structure": "a calculated one from the Open Quantum Materials Database"}, "ground_state": {"method": "r²SCAN", "program": "dft", "energy_above_hull_meV_per_atom": 84, "band_gap_eV": 0.98, "band_gap_with_spin_orbit_eV": 0.97, "magnetic_order": "none"}, "run_times": {"this_property": ["HSE06 single point with band energies, 2 runs (10 atoms, bands at 3 k-points): 14 s (20 k-points) and 41 s (80 k-points) on 16 vCPUs (AMD EPYC).", "HSE06+SOC single point with band energies (10 atoms, 20 k-points, bands at 3 k-points): 95 s on 16 vCPUs (AMD EPYC).", "Together these used 40 vCPU-minutes."]}}